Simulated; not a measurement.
{"material": "amorphous SiO₂/largely crystalline HfO₂ with an oxide layer of 50% Dy and 50% La, at 3.6×10¹⁴ cations/cm²", "family": "thinner and thicker dipole layers between amorphous silica and largely crystalline hafnia", "design": {"dopant": "La", "codopant": "Dy", "share": 50, "cations": 4}, "added_cations_1e14_per_cm2": {"Dy": 1.81, "La": 1.81}, "method": "Learned potentials made this structure. NEP89 quenched the two films, and PET-MAD relaxed them, and then, with every mass set to 25 u, melted the middle of the stack at 5000 K, held it at 3200 K for 4.5 ps, cooled it to 1400 K in 9 ps and then to 100 K, and relaxed it. r²SCAN in our DFT code at 500 eV (PAW, Γ point, dipole correction) then relaxed it for up to 12 steps, towards 0.12 eV/Å. Atoms tagged 0 stayed where the potentials put them, and those tagged 2 moved as one body. The undoped stacks' and crystalline oxides' values were calculated beforehand in our DFT code, with the same PAW files. A threshold shift is the vacuum step of a blank, which is the same stack with a layer of HfO₂, less this stack's. The learned potential is poor for open 4f shells, so it melted Y in place of Dy, and only the DFT relaxation tells the two apart. There Dy is trivalent, with its 4f electrons held in the core, so their levels are left out of the gap. The blank's layer has as many cations as this one. What HSE06 adds to the blank is taken from a blank with eight. No cell was tested for whether bonds still join the silica to the hafnia.", "check_against_measurements": "At this dose the method failed its check. With La, Al and Y, mean shifts from the blank were 0.165 V off, where predicting no shift gives 0.166, though the three came out in the measured order. From the stack with no layer, which wasn't the check's zero, they were 0.05 V off. The measured values were interpolated or scaled from other doses, and the other elements and quantities are unchecked at this one. Measured with Dy alone, in other stacks: about −0.25 V from a 1 nm cap, of which an unknown share reached the interface (Van Elshocht et al., Journal of Vacuum Science and Technology B 27, 209, 2009). Measured with La alone, in other stacks: −55 mV for each 10¹⁴/cm² (Suarez-Segovia et al., IEEE Electron Device Letters), and −0.35 V from a cap of unknown dose (Sato et al., VLSI Symposium 2008).", "limits": "There is no silicon channel, gate metal or fixed charge, and the layer was put at the interface by hand. The potentials have no explicit long-range electrostatics. PET-MAD's energies favour large dipoles more than r²SCAN's do, so it probably exaggerates differences between layers. The slab's free faces can set its gap. The melt's height is fixed by an assumed volume for each oxide, which the added thickness mostly repeats.", "note": "This is one small glass. Its step scatters from glass to glass by 0.6 to 1.2 V, depending on the layer, so only the mean of many is a prediction. A state's shares are as our DFT code divides it among the atoms, and another division would give other shares.", "caution": "Some of these results are doubtful; see the notes after them.", "zero_of_the_shifts": "The blank only adds HfO₂ to HfO₂, which should shift nothing, yet its vacuum step lies 0.21 ± 0.05 V from that of the stack with no layer, for an unknown cause. So the zero of these shifts is unsure by about that much, and those from the blank were mostly more negative than the measured ones.", "threshold_shift_of_all_cells_V": {"mean": -0.312, "standard_error": 0.072, "cells": 128, "mean_from_the_stack_with_no_layer": -0.099}, "r2SCAN": {"vacuum_step_hafnia_less_silica_eV": -1.012, "slab_gap_eV": 4.151, "highest_filled_state_shares": {"O": 0.94, "Si": 0.0, "Hf": 0.03, "Dy": 0.0, "La": 0.03}, "lowest_empty_state_shares": {"O": 0.39, "Si": 0.0, "Hf": 0.6, "Dy": 0.0, "La": 0.0}, "threshold_shift_V": 0.327, "largest_force_left_eV_per_angstrom": 0.062, "dopants": {"Dy": {"effective_coordination_number": 5.17, "oxygen_bond_angstrom": 2.253, "share_of_its_oxygens_on_Si": 0.36, "share_of_its_oxygens_on_Hf": 0.73}, "La": {"effective_coordination_number": 3.82, "oxygen_bond_angstrom": 2.311, "share_of_its_oxygens_on_Si": 0.56, "share_of_its_oxygens_on_Hf": 0.44}}, "Si_O_Si_bridges": 43, "oxygens_on_one_Si": 10, "O_O_bonds": 0}, "structure_from_the_learned_potentials": {"cell_angstrom": [10.5, 10.5, 28.0], "elements": "O O O Si O Si Si Si O O O O O O Si O Si Si O O O O O O Si O Si O O Si Si Si O Si O O O Si Si O O O O O O O O Si O O O Si O Si O O O O O O Si O Si O Si O Si O Si O Si O O O O O O O Hf O O O O O O Hf Hf Hf O Hf O Hf O O Hf O O O O O O O O O O Hf O O Hf O O O O Hf O Hf Hf O O O O Hf O Hf O O Hf O O O Hf Hf O O Hf Hf Hf Hf O Hf Hf O O Hf Dy Dy O O O O O La O La", "tags": "1010001111111110011110001100010101011111001110111010111000000010011100001121121121221222111112221212112112221122111122222121122111112122222122211111111111", "positions_angstrom": [[5.361, 7.86, 11.498], [4.009, 0.845, 5.764], [1.46, 9.57, 14.068], [4.506, 9.771, 5.879], [3.148, 3.468, 6.231], [2.521, 4.906, 6.828], [3.123, 5.015, 9.787], [9.311, 2.913, 9.266], [6.741, 1.982, 12.55], [9.648, 5.646, 11.035], [7.38, 4.398, 12.193], [10.052, 0.546, 15.153], [1.745, 5.513, 10.424], [9.507, 9.316, 13.042], [4.04, 2.234, 14.488], [4.399, 2.02, 8.124], [7.486, 9.611, 6.07], [4.408, 2.459, 9.669], [4.318, 9.989, 12.216], [1.789, 0.753, 11.539], [7.182, 9.797, 11.982], [7.993, 0.663, 5.929], [10.472, 0.589, 6.314], [8.596, 8.468, 5.656], [5.712, 9.461, 11.395], [7.123, 6.202, 10.447], [9.773, 7.464, 6.212], [3.448, 8.718, 5.168], [9.188, 4.302, 8.341], [3.393, 0.859, 11.819], [3.411, 1.947, 6.827], [8.11, 5.768, 11.654], [0.634, 7.739, 5.322], [0.365, 1.634, 11.449], [2.069, 1.305, 7.485], [4.068, 1.091, 10.404], [0.952, 6.694, 12.697], [8.799, 9.776, 11.658], [0.597, 6.425, 11.126], [8.209, 2.882, 10.395], [2.666, 6.396, 6.12], [0.243, 10.16, 8.709], [8.974, 8.914, 10.247], [3.18, 3.437, 10.059], [0.323, 2.416, 12.867], [9.349, 5.873, 6.139], [5.803, 9.816, 9.82], [10.381, 9.558, 14.418], [0.697, 7.795, 10.205], [8.902, 1.745, 8.207], [5.731, 3.13, 10.292], [9.834, 4.478, 6.853], [4.383, 5.765, 10.49], [6.957, 3.025, 11.378], [0.209, 2.575, 10.09], [1.863, 9.152, 7.008], [10.144, 7.732, 7.789], [6.03, 9.548, 5.298], [9.42, 3.087, 6.048], [0.948, 4.583, 7.002], [9.185, 1.55, 6.607], [3.348, 5.159, 8.185], [5.634, 6.763, 10.296], [7.209, 9.273, 7.633], [2.166, 7.961, 5.894], [4.957, 3.522, 14.86], [10.236, 8.653, 9.195], [8.24, 6.722, 12.912], [1.078, 0.036, 7.369], [4.611, 9.432, 7.477], [5.838, 8.989, 8.431], [5.655, 7.423, 8.82], [6.136, 2.427, 17.072], [0.332, 6.101, 17.119], [1.689, 4.304, 22.78], [8.283, 4.384, 18.625], [8.356, 6.346, 16.976], [4.128, 0.795, 22.83], [9.837, 0.73, 17.457], [3.563, 2.112, 17.956], [1.724, 2.557, 20.823], [5.942, 9.478, 17.097], [1.688, 0.804, 22.776], [6.941, 7.798, 22.781], [0.723, 2.28, 17.01], [5.566, 4.298, 21.307], [0.318, 4.3, 21.304], [8.234, 6.047, 22.404], [2.77, 4.534, 18.054], [7.316, 2.581, 18.704], [5.771, 7.87, 19.165], [1.577, 5.975, 18.678], [0.2, 4.256, 15.168], [4.131, 4.297, 22.831], [5.566, 0.796, 21.308], [9.379, 0.8, 22.832], [3.467, 9.844, 17.695], [1.726, 9.548, 20.822], [5.55, 6.15, 17.235], [9.382, 4.299, 22.83], [0.595, 9.522, 17.261], [0.476, 7.8, 19.171], [9.697, 2.551, 21.014], [4.759, 0.959, 15.205], [0.511, 4.245, 19.198], [8.232, 9.546, 22.406], [9.702, 9.552, 21.017], [4.449, 2.546, 21.017], [7.217, 9.561, 18.722], [9.563, 0.664, 11.347], [6.976, 6.049, 20.821], [9.7, 6.049, 21.011], [2.923, 7.5, 18.423], [0.692, 2.409, 14.847], [5.821, 4.25, 19.14], [9.357, 4.496, 16.854], [8.231, 2.548, 22.407], [4.451, 9.546, 21.014], [6.977, 9.543, 20.823], [6.94, 4.301, 22.777], [1.69, 7.797, 22.774], [4.852, 0.748, 17.251], [1.727, 6.045, 20.818], [9.663, 7.888, 17.421], [8.238, 4.548, 15.207], [4.451, 6.046, 21.014], [0.315, 0.802, 21.307], [5.868, 0.768, 19.123], [0.81, 0.797, 19.123], [8.57, 9.625, 17.161], [1.863, 9.362, 18.725], [1.804, 2.698, 18.636], [9.382, 7.797, 22.827], [8.455, 0.857, 18.977], [0.318, 7.798, 21.302], [5.569, 7.796, 21.307], [2.982, 6.046, 22.403], [2.981, 2.548, 22.405], [4.131, 7.796, 22.831], [7.052, 6.124, 18.643], [2.982, 9.545, 22.405], [6.974, 2.547, 20.824], [6.938, 0.797, 22.777], [4.561, 7.951, 17.274], [4.673, 4.127, 17.156], [9.748, 6.216, 14.256], [3.841, 7.719, 15.443], [3.749, 1.976, 12.906], [8.3, 7.821, 18.978], [8.7, 2.45, 16.923], [10.002, 8.177, 15.264], [7.183, 2.651, 14.725], [2.587, 2.488, 15.113], [2.979, 8.094, 13.534]]}, "structure_after_r2SCAN": {"cell_angstrom": [10.5, 10.5, 28.0], "elements": "O O O Si O Si Si Si O O O O O O Si O Si Si O O O O O O Si O Si O O Si Si Si O Si O O O Si Si O O O O O O O O Si O O O Si O Si O O O O O O Si O Si O Si O Si O Si O Si O O O O O O O Hf O O O O O O Hf Hf Hf O Hf O Hf O O Hf O O O O O O O O O O Hf O O Hf O O O O Hf O Hf Hf O O O O Hf O Hf O O Hf O O O Hf Hf O O Hf Hf Hf Hf O Hf Hf O O Hf Dy Dy O O O O O La O La", "tags": "1010001111111110011110001100010101011111001110111010111000000010011100001121121121221222111112221212112112221122111122222121122111112122222122211111111111", "positions_angstrom": [[5.383, 7.849, 11.482], [4.009, 0.845, 5.764], [1.464, 9.544, 13.95], [4.506, 9.771, 5.879], [3.148, 3.468, 6.231], [2.521, 4.906, 6.828], [3.091, 5.007, 9.778], [9.322, 2.918, 9.242], [6.674, 1.924, 12.418], [9.602, 5.615, 10.984], [7.38, 4.346, 12.19], [10.034, 0.563, 14.966], [1.678, 5.487, 10.342], [9.549, 9.299, 12.884], [3.993, 2.3, 14.301], [4.399, 2.02, 8.124], [7.486, 9.611, 6.07], [4.411, 2.471, 9.657], [4.277, 9.957, 12.145], [1.76, 0.653, 11.368], [7.176, 9.781, 11.961], [7.993, 0.663, 5.929], [10.472, 0.589, 6.314], [8.596, 8.468, 5.656], [5.707, 9.454, 11.379], [7.055, 6.086, 10.402], [9.773, 7.464, 6.212], [3.448, 8.718, 5.168], [9.188, 4.302, 8.341], [3.346, 0.804, 11.715], [3.411, 1.947, 6.827], [8.067, 5.728, 11.611], [0.634, 7.739, 5.322], [0.367, 1.576, 11.315], [2.069, 1.305, 7.485], [4.095, 1.081, 10.35], [0.909, 6.658, 12.624], [8.77, 9.775, 11.558], [0.544, 6.398, 11.06], [8.238, 2.908, 10.38], [2.666, 6.396, 6.12], [0.243, 10.16, 8.709], [8.911, 8.898, 10.159], [3.181, 3.436, 10.071], [0.362, 2.38, 12.71], [9.349, 5.873, 6.139], [5.808, 9.815, 9.81], [10.384, 9.571, 14.271], [0.658, 7.792, 10.186], [8.902, 1.745, 8.207], [5.744, 3.176, 10.212], [9.834, 4.478, 6.853], [4.308, 5.808, 10.496], [6.947, 3.014, 11.307], [0.242, 2.554, 9.988], [1.863, 9.152, 7.008], [10.144, 7.732, 7.789], [6.03, 9.548, 5.298], [9.42, 3.087, 6.048], [0.948, 4.583, 7.002], [9.185, 1.55, 6.607], [3.348, 5.159, 8.185], [5.605, 6.743, 10.284], [7.209, 9.273, 7.633], [2.166, 7.961, 5.894], [4.911, 3.6, 14.61], [10.212, 8.658, 9.172], [8.178, 6.739, 12.817], [1.078, 0.036, 7.369], [4.611, 9.432, 7.477], [5.838, 8.989, 8.431], [5.655, 7.423, 8.82], [6.057, 2.465, 16.841], [0.288, 6.146, 16.849], [1.604, 4.33, 22.534], [8.196, 4.404, 18.423], [8.314, 6.362, 16.792], [4.043, 0.821, 22.584], [9.765, 0.756, 17.257], [3.502, 2.149, 17.76], [1.639, 2.583, 20.577], [5.86, 9.507, 16.859], [1.603, 0.83, 22.53], [6.856, 7.824, 22.534], [0.644, 2.321, 16.809], [5.48, 4.324, 21.06], [0.232, 4.326, 21.058], [8.149, 6.073, 22.158], [2.68, 4.558, 17.802], [7.228, 2.605, 18.474], [5.679, 7.898, 18.93], [1.506, 6.006, 18.427], [0.148, 4.262, 14.957], [4.045, 4.323, 22.584], [5.48, 0.822, 21.062], [9.293, 0.826, 22.586], [3.387, 9.873, 17.454], [1.641, 9.574, 20.576], [5.49, 6.176, 17.006], [9.296, 4.325, 22.584], [0.528, 9.553, 17.037], [0.394, 7.82, 18.93], [9.612, 2.577, 20.768], [4.714, 1.025, 14.998], [0.414, 4.285, 18.933], [8.147, 9.572, 22.16], [9.617, 9.578, 20.77], [4.364, 2.572, 20.771], [7.131, 9.592, 18.484], [9.522, 0.665, 11.218], [6.89, 6.075, 20.575], [9.615, 6.075, 20.765], [2.843, 7.533, 18.207], [0.684, 2.436, 14.682], [5.729, 4.27, 18.89], [9.335, 4.502, 16.696], [8.146, 2.574, 22.161], [4.365, 9.572, 20.768], [6.892, 9.569, 20.577], [6.855, 4.327, 22.531], [1.605, 7.823, 22.528], [4.767, 0.78, 17.026], [1.641, 6.071, 20.572], [9.582, 7.922, 17.224], [8.205, 4.592, 15.065], [4.366, 6.072, 20.768], [0.229, 0.828, 21.061], [5.782, 0.798, 18.881], [0.732, 0.826, 18.89], [8.499, 9.657, 16.951], [1.791, 9.386, 18.486], [1.743, 2.733, 18.413], [9.297, 7.823, 22.581], [8.373, 0.881, 18.767], [0.232, 7.824, 21.056], [5.484, 7.822, 21.061], [2.896, 6.072, 22.156], [2.895, 2.574, 22.159], [4.045, 7.822, 22.585], [6.978, 6.144, 18.407], [2.897, 9.571, 22.158], [6.889, 2.573, 20.578], [6.852, 0.823, 22.531], [4.492, 7.974, 17.076], [4.587, 4.165, 16.905], [9.7, 6.239, 14.171], [3.748, 7.646, 15.281], [3.632, 1.981, 12.753], [8.205, 7.858, 18.764], [8.631, 2.47, 16.725], [9.93, 8.219, 15.109], [7.148, 2.705, 14.555], [2.574, 2.59, 14.989], [2.935, 8.003, 13.355]]}, "notes_on_the_results": {"known_limit": "Where our DFT code holds a lanthanide's 4f shell in the core, it uses pslibrary's PAW files with an added f projector. That projector was set by agreement with VASP, so a repeat in VASP isn't wholly independent. "}, "run_times": ["melt and quench of 2 cells with the learned potential PET-MAD, 64 runs (154 atoms): 1,974 to 5,751 s each on 4 vCPUs (AMD EPYC, Intel Xeon).", "r²SCAN relaxation in our DFT code, 128 runs (154 atoms): 101 to 719 s each on 16 vCPUs (AMD EPYC, Intel Xeon).", "HSE06 single point in our DFT code, 4 runs (154 atoms): 476 to 935 s each on 16 vCPUs (AMD EPYC, Intel Xeon)."]}